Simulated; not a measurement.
{"formula": "CuGaS2", "space_group": "I-42d", "property": "the electronic and static permittivities, Born charges and optical vibrations at Γ", "method": {"name": "the dielectric response, starting from the crystal as relaxed in r²SCAN+D4", "program": "our DFT code", "run_in": "r²SCAN+D4", "as_run": ["Our DFT code calculated the response to a field by perturbation theory in r²SCAN, and the vibrations at Γ from displacements in r²SCAN+D4, for the relaxed crystal."], "by_quantity": ["birefringence: r²SCAN, of the electrons alone, at long wavelengths; in size", "electronic permittivity: r²SCAN", "refractive index: r²SCAN, of the electrons alone, at long wavelengths"], "in_general": "Perturbation theory gives the electronic permittivity and, except in most magnets, the Born charges. Where it can't take the ground state's functional, another stands in. Harmonic vibrations give the ions' part. Against measurements, r²SCAN's electronic permittivity was typically 5% off (HSE06's 2%), at worst 31% high or 66% low, and the top frequency 3%. Across 120 crystals, r²SCAN's static permittivity was typically 4% off below 20, and 21% above. Our DFT code gives the electrons' response and force constants. A repeat uses VASP. Our own scripts take slopes where runs give only forces or Berry phases, impose symmetry and sum rules, find the modes, and apply Gonze and Lee's formulas.", "caveats": ["In our tests r²SCAN's ε∞ was 7% above measurement in GaAs, but 29% in Cu₂O, whose band edge has d states."]}, "notes": ["Our DFT code calculated the response to a field by perturbation theory in r²SCAN, and the vibrations at Γ from displacements in r²SCAN+D4, for the relaxed crystal."], "caution": "Some of these results are doubtful; see the notes after them.", "values": {"electronic_permittivity": "7.39 (in r²SCAN)", "static_permittivity": 9.6, "refractive_index": "2.719 (in r²SCAN)", "birefringence": "0.009 (in r²SCAN)", "lowest_optical_vibration_at_Γ_in_cm⁻¹": 84, "highest_vibration_at_Γ_without_the_longitudinal_shift_in_cm⁻¹": 368, "highest_vibration_at_Γ_with_the_longitudinal_shift_in_cm⁻¹": 396}, "structure": {"cell": {"a": 5.296, "c": 10.466}, "sites": [["Cu", "4a", 0, 0, 0], ["Ga", "4b", 0, 0, 0.5], ["S", "8d", 0.2497, 0.25, 0.125]], "relaxed_in": "r²SCAN+D4", "starting_structure": "a measured one from the Crystallography Open Database"}, "notes_on_the_results": {"notes": ["Electronic permittivity ε∞, with the ions held: 7.41 in the plane of a and b and 7.36 along c, with a mean of 7.39. Well below the gap and above the vibrations, the mean gives a refractive index of 2.719, and the birefringence is 0.009, with the lower index for a field along c. In r²SCAN, whose gaps are usually too narrow, the least direct gap is only 1.32 eV, so the index and the figures that follow from it may be too large. In our tests r²SCAN's ε∞ was 7% above measurement in GaAs, but 29% in Cu₂O, whose band edge has d states.", "Born charges in e, as means over directions: Cu +0.62, Ga +2.74, S −1.68 (principal values −2.58, −1.45 and −1.02).", "Static permittivity, with the ions free and the cell held: 9.40 in the plane of a and b and 10.1 along c, with a mean of 9.63. Of the 2.24 that the ions add to the mean, 0.69 comes from the vibration at 334 cm⁻¹ (kinetic energy 68% S and 31% Ga), 0.47 from that at 261 cm⁻¹ (73% S and 17% Cu) and 0.44 from that at 274 cm⁻¹ (78% S and 16% Cu). The polar vibrations' mean frequency, weighted by what each adds and taken over inverse squares, is 261 cm⁻¹.", "Optical vibrations at Γ, without the longitudinal shift, in cm⁻¹: 84* (×2), 102*, 108, 121* (×2), 172* (×2), 201, 261*, 274* (×2), 304, 317, 334* (×2), 356, 360* (×2), 362, 368*. Those marked * are infrared-active. The lowest one's kinetic energy is 74% Cu and 16% S, and the highest one's 83% S and 17% Ga. With the field that a long polar wave brings, the highest frequency in any direction is 396 cm⁻¹, and that vibration's kinetic energy is 77% S and 23% Ga."], "on_the_method": {"caveats": ["In r²SCAN, whose gaps are usually too narrow, the least direct gap is only 1.32 eV, so the index and the figures that follow from it may be too large."]}}, "run_times": {"this_calculation": ["Our DFT code, r²SCAN+D4 finite-difference Γ-point phonons with their ground state (8 atoms, 147 k-points): 94 s on 16 vCPUs (Intel Xeon).", "Our DFT code, r²SCAN DFPT permittivity and Born charges with their ground state (8 atoms, 147 k-points, 960-point k-mesh for the field's response in a reduced basis): 3.4 min on 16 vCPUs (AMD EPYC).", "Together these used 79 vCPU-minutes."]}}